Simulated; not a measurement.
{"formula": "La2Y2Ge2O", "space_group": "I4/mmm", "property": "magnetic moments under pressure", "method": {"name": "r²SCAN, from cells of slightly less and more volume with the shape and atoms relaxed, at 0 K", "program": "dft", "known_error": "In our tests of r²SCAN on three strongly magnetic metals, the net moment's fall with pressure was within 12% of the measured one in two of them, but three times too small in YFe₂, and in 29 crystals whose d ln m/d ln V was 1 or more, another meta-GGA found no magnetic order in half, and typically differed by a factor of two in the rest."}, "notes": ["The remaining notes are on the crystal's structure and ground state.", "r²SCAN can give a metal moments that are too large, or that the real one lacks, and can choose the wrong order."], "structure": {"cell": {"a": 4.553, "c": 16.568}, "sites": [["La", "4e", 0, 0, 0.1779], ["Y", "4c", 0, 0.5, 0], ["Ge", "4e", 0, 0, 0.3732], ["O", "2a", 0, 0, 0]], "relaxed_in": "r²SCAN", "starting_structure": "a guess, made by putting other elements into another crystal's structure, and relaxing or resizing it with learned potentials"}, "values": {"log_moment_slope_with_log_volume": 1.98, "hydrostatic_bulk_modulus_GPa": 75.0}, "ground_state": {"method": "r²SCAN", "program": "dft", "energy_above_hull_meV_per_atom": 1, "magnetic_order": "ferromagnetic"}, "notes_on_the_results": {"notes": ["With 2% less and more volume (steps of 0.02 in ln V), and the shape and atoms relaxed, in the same magnetic order, the pressure changes by +1.57 and −1.43 GPa, which is a bulk modulus of 75.0 GPa. Each 1% of volume changes a by 0.26% and c by 0.48%.", "The integral of the spin density's size, which is 0.24 μB per atom, changes by −3.95% when squeezed and by +3.98% when stretched, so d ln m/d ln V is 1.98. The net moment changes by −0.057 and +0.057 μB per formula unit."]}, "run_times": {"this_property": ["r²SCAN relaxation in a fixed cell, 5 runs (7 atoms, 512 k-points, spin-polarised): from 13 s (1 step) to 32 s (4 steps) on 16 vCPUs (AMD EPYC), summing to 1.7 min."]}}